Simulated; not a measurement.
{"step": "BH2I* → BH2* + I*", "face": "Mo(111)", "about": "Part of a network of reactions for the thermal atomic layer deposition of Mo on itself. The slab was cut from the crystal at rev-vdW-DF2's lattice (a = 3.149 Å), and is 9.7 Å thick, with its lowest 50% of atoms held. In rev-vdW-DF2 its surface energy is 8% above that of the lowest face that was tried, (110). In rev-vdW-DF2's tests of this slab with Cl, CO and an adatom, a finer k-mesh than the energies' moved an energy of adsorption by up to 0.03 eV (1.5%), a wider cell (where the site was the same) by 0.010 eV (0.6%), and more held layers by 0.06 eV (3.7%), where the percentages are of those energies' mean size.", "method": "Plane-wave PAW DFT in our DFT code. rev-vdW-DF2 made the structures and vibrations, from starts that learned potentials proposed, and r²SCAN+rVV10, optB88-vdW and RPBE are single points on those structures. optB88-vdW is close kin to rev-vdW-DF2, so their agreement shows little, and RPBE has no dispersion, so it binds large fragments too weakly. A star marks what is adsorbed. Each fragment is alone in its cell on a clean face, where a film that grows is crowded and rough. Energies are electronic, with no zero-point energy unless they say so. The slab is Mo84, with its lowest 42 atoms held, in a cell of 1.20 nm² by 27.5 Å, with a dipole correction. Its k-mesh is 2×2 shifted for structures and 3×3 shifted for energies, which are extrapolated from a Gaussian smearing of 0.2 eV. Each energy had a search for lower electronic states. rev-vdW-DF2's also tested for a magnet, and the other methods have spin only where it found one. Wavenumbers are with the slab held still, so by the reduced mass the stretch of a bond to one of its atoms is too low, by up to about half where that atom is much the lighter. Reactants and products are each at their lowest found, and apart, from runs that aren't among those timed here. Free molecules and solids were relaxed in rev-vdW-DF2 too, in cells and meshes of their own, and each method has one cutoff for them and the slab. Atoms count as bonded within 1.22 times the sum of their covalent radii plus 0.1 Å, and hollows of different stacking aren't told apart.", "search": "The learned potential PET-MAD began 18 scans and 40 guesses with the bonds half made, and refined the lowest, which it also tried at 24 other places. Another learned potential climbed from 32 copies of the lowest tops. DFT tried 2 of the lowest paths, and a lower one may exist. Moves between sites and conformers are taken to be faster than the step. One calculator jumped between all these structures, which is the likely cause of any warning on its trajectory's energy.", "known_errors": ["Against 15 barriers of small molecules on Ru, Rh, Ir and NiAl, derived from measurements (three are those of functionals that match molecular beams, one of them RPBE), the mean absolute error was 0.41 eV (46% of the mean size) in rev-vdW-DF2, 0.50 (55%) in r²SCAN+rVV10, 0.35 (39%) in optB88-vdW and 0.16 (18%) in RPBE. On average rev-vdW-DF2 put the 7 from the gas 0.56 eV (77%) too low, the 5 splittings on the surface 0.29 eV (31%) too low and the 3 recombinations 0.28 eV (22%) too high. In rev-vdW-DF2, 29 differences between them of over 0.2 eV (0.87 on average) were 58% off, and 86% had the right sign. So rev-vdW-DF2 missed our pass mark (0.2 eV and 25%, with differences under 50% off and 85% right in sign). RPBE met it. Trends between faces are barely tested. No measured case had a halogen, a precursor or a large ligand, or was on Mo or a silicide.", "A random 162 steps were searched again on PET-MAD alone, about three times as hard and from another seed. In rev-vdW-DF2 its top was over 0.1 eV lower (about 14% of a typical barrier) in 24, and that much higher in 11. Only 10 of the lower ones were converged saddles that lead to the products, and those were at most 0.5 eV lower.", "As a test of the program alone, VASP made r²SCAN+rVV10 single points on the same structures for 1099 steps of smaller fragments without spin. Its barriers differed from our DFT code's by a mean 0.004 eV (0.6% of their mean size), and by at most 0.03."], "outcome": "In DFT a rough band between a minimum of the reactants and one of the products showed no saddle above both, so the top is the highest minimum on it.", "top_above_the_reactants_eV": {"rev-vdW-DF2": 0.04, "r²SCAN+rVV10": 0.04, "optB88-vdW": 0.03, "RPBE": 0.02, "range": "0.02 eV, of values near zero (0.01 eV without RPBE)"}, "top_above_the_free_molecule_eV": {"rev-vdW-DF2": -0.6, "r²SCAN+rVV10": -0.69, "optB88-vdW": -0.64, "RPBE": -0.12, "range": "0.57 eV, 111% of their mean size (0.09 eV without RPBE)", "signs": "agree"}, "reaction_energy_eV": {"rev-vdW-DF2": -3.83, "r²SCAN+rVV10": -4.23, "optB88-vdW": -3.64, "RPBE": -3.48, "range": "0.75 eV, 20% of their mean size (0.59 eV without RPBE)", "signs": "agree"}, "rates": {"about": "By transition-state theory, at kT/h over the highest in free energy of the top and the two sides, with no tunnelling, diffusion or count of equivalent paths. Where two fragments meet, a constant is per site, and is to be multiplied by both coverages. The adsorbate's atoms vibrate harmonically on a rigid slab, with imaginary modes and those under 50 cm⁻¹ raised to that, which understates the entropy of what is loosely bound.", "°C": [200, 300, 400], "forward": {"rev-vdW-DF2_zero_point_change_to_the_top_eV": 0.0, "rev-vdW-DF2_prefactor_over_the_top_at_300_°C_per_s": "1.8e+13", "log10_rate_constant_per_s": {"rev-vdW-DF2": [12.8, 12.9, 13.1], "r²SCAN+rVV10": [12.8, 13.0, 13.1], "optB88-vdW": [12.9, 13.0, 13.1], "RPBE": [13.0, 13.1, 13.1], "range": [0.2, 0.2, 0.0], "range_without_RPBE": [0.1, 0.1, 0.0]}}, "backward": {"rev-vdW-DF2_zero_point_change_to_the_top_eV": 0.02, "rev-vdW-DF2_prefactor_over_the_top_at_300_°C_per_s": "4.6e+14", "log10_rate_constant_per_s": {"rev-vdW-DF2": [-27.0, -19.6, -14.4], "r²SCAN+rVV10": [-31.2, -23.1, -17.3], "optB88-vdW": [-24.8, -17.8, -12.9], "RPBE": [-23.0, -16.3, -11.6], "range": [8.2, 6.8, 5.7], "range_without_RPBE": [6.4, 5.3, 4.4]}}, "from_the_gas": {"about": "Of an ideal gas that is trapped at every collision, and then either leaves or takes this step, on 15 sites a nm².", "collisions_per_site_and_s_at_10_Pa": [6800.0, 6200.0, 5700.0], "log10_chance_per_collision": {"rev-vdW-DF2": [0.0, 0.0, 0.0], "r²SCAN+rVV10": [0.0, 0.0, 0.0], "optB88-vdW": [0.0, 0.0, 0.0], "RPBE": [-1.5, -1.5, -1.4], "range": [1.5, 1.5, 1.4], "range_without_RPBE": [0.0, 0.0, 0.0]}}}, "in_rev-vdW-DF2": {"apart": {"BH2I*": "I to 1 Mo", "BH2*": "B to 4 Mo; H to 1 Mo (×2)", "I*": "I to 3 Mo"}, "along_the_path": {"before": {"eV_against_the_top_on_the_structures_mesh": 0.0, "parting_B1–I4_Å": 2.15, "bonded": "I to 1 Mo"}, "top": {"eV_against_the_top_on_the_structures_mesh": 0.0, "parting_B1–I4_Å": 2.15, "bonded": "I to 1 Mo"}, "after": {"eV_against_the_top_on_the_structures_mesh": -4.02, "parting_B1–I4_Å": 4.64, "bonded": "B to 4 Mo; H to 1 Mo (×2); I to 3 Mo"}}, "at_the_top": {"bonds_to_the_slab_Å": {"I4–Mo(s)": [2.91]}, "own_bonds_Å": {"B1–H2": 1.19, "B1–H3": 1.19, "B1–I4": 2.15}, "bader_charge_e": -0.05, "bader_charges_e": {"B1": 1.4, "H2": -0.58, "H3": -0.58, "I4": -0.28}, "work_function_eV": {"clean": 4.27, "with_it": 3.94}, "d_band_centre_of_the_bonded_atoms_when_clean_eV": -0.09, "largest_move_of_a_slab_atom_Å": 0.06, "wavenumbers_cm-1": "15i 17 45 68 87 139 526 693 822 1089 2567 2706", "structure_Å": "B1 0.00 0.00 4.20; H2 -1.08 0.31 3.82; H3 0.37 -0.10 5.33; I4 1.49 -0.38 2.71; Mo(s) 0.38 0.05 0.05"}}, "notes": ["No barrier was sought between the gas and its adsorbed state."], "run_times": ["a search for a fragment's poses with the learned potential PET-MAD (88 atoms): 235 s on 16 vCPUs (Intel Xeon).", "a search for a step's saddles with the learned potential PET-MAD (88 atoms): 1,390 s on 16 vCPUs (Intel Xeon).", "rev-vdW-DF2 search for a saddle and its ends in our DFT code, with the learned potential PET-MAD choosing the steps, 2 runs (88 atoms): 354 to 5,891 s each on 16 vCPUs (AMD EPYC).", "rev-vdW-DF2 relaxation of a slab in our DFT code (84 atoms): 71 s on 16 vCPUs (Intel Xeon).", "rev-vdW-DF2 single point on a slab in our DFT code, with a search for lower electronic states, 3 runs (84 to 88 atoms): 73 to 873 s each on 16 vCPUs (AMD EPYC, Intel Xeon).", "r²SCAN+rVV10 single point on a slab in our DFT code, with a search for lower electronic states, 2 runs (84 to 88 atoms): 220 to 611 s each on 16 vCPUs (AMD EPYC, Intel Xeon).", "optB88-vdW single point on a slab in our DFT code, with a search for lower electronic states, 2 runs (84 to 88 atoms): 70 to 89 s each on 16 vCPUs (AMD EPYC).", "RPBE single point on a slab in our DFT code, with a search for lower electronic states, 2 runs (84 to 88 atoms): 80 to 232 s each on 16 vCPUs (AMD EPYC, Intel Xeon).", "searches for saddles and their ends with a learned potential, and not DFT (88 atoms): 34 s on one shared H100.", "rev-vdW-DF2 force constants of an adsorbate by finite differences in our DFT code (88 atoms): 784 s on 16 vCPUs (AMD EPYC)."]}